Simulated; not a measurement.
{"formula": "BaAl2S4", "space_group": "I422", "property": "lattice thermal conductivity", "of": {"temperature_K": 600}, "method": {"name": "the phonons' Boltzmann equation with three-phonon, four-phonon and isotope scattering, and wave-like tunnelling between branches, on forces from r²SCAN+rVV10", "program": "The DFT code, phono3py 4.13 and FourPhonon 1.3, with our own scripts for the force constants", "known_error": "In our test of r²SCAN near 300 K on 44 crystals that are bonded in three dimensions, it lay typically 13% above single crystals' measured values and 50% above polycrystals', and one in ten was off by a factor of 2."}, "notes": ["The crystal is taken as perfectly ordered, and any mixing of its elements on one kind of site, as in a solid solution, would usually lower the conductivity, and greatly if their masses differ widely.", "The conductivity is a mean over directions, for the perfect lattice as it is at 0 K, whether or not that survives to this temperature.", "The force constants were fitted to the forces in 148 randomly displaced supercells, with Born charges found by perturbation theory with r²SCAN.", "The strongest bonds set the cubic forces' share, which says little of a loosely held atom.", "The carriers' medians are weighted by the heat that each mode carries, and that of the free path needn't be the product of the other two. These medians follow whichever modes still carry the heat, so more scattering can raise them.", "The carriers' speed along a direction is only its part that way, and the figures that name no direction are of the mean.", "Branches are counted from the lowest at each wavevector.", "The phonons' mesh has 1,782 wavevectors, and a listed mode's share of the heat is that of all its equivalent wavevectors together. The modes nearest Γ also stand for the longer waves that the mesh misses, so their shares, and those of the lowest frequencies, depend on the mesh.", "Tunnelling between branches is in the conductivity, and is left out of the shares of the heat and of the medians.", "Wavevectors q are in the reciprocal axes of the conventional cell.", "The remaining notes are on the crystal's structure and ground state.", "The gap in r²SCAN+rVV10 is typically 20 to 30% too narrow, by our tests."], "caution": "The crystal's structure or ground state is in some doubt; see the notes after the results.", "values": {"conductivity_W_per_m_K": 2.4, "conductivity_by_axis_W_per_m_K": {"a": 1.3, "b": 1.3, "c": 4.8}, "isotopically_pure_conductivity_W_per_m_K": 2.5, "conductivity_in_100_nm_grains_W_per_m_K": 2.1, "conductivity_by_axis_within_one_100_nm_grain_W_per_m_K": {"a": 1.0, "b": 1.0, "c": 4.2}, "frequency_below_which_heat_is_carried_in_100_nm_grains_cm-1": {"50%": 87, "90%": 276}, "percent_of_heat_by_the_lowest_three_branches_in_100_nm_grains": 37, "lattice_thermal_diffusivity_mm2_per_s": 1.5, "isochoric_heat_capacity_MJ_per_m3_K": 1.58, "heat_carriers": {"median_free_path_nm": 6.8, "median_speed_km_per_s": 2.7, "median_lifetime_ps": 2.8, "percent_of_heat_capacity_that_carries_half_the_heat": 3.7}, "heat_carriers_along_the_best_direction": {"median_speed_km_per_s": 2.9, "median_lifetime_ps": 1.9, "percent_of_heat_capacity_that_carries_half_the_heat": 3.5}, "heat_carriers_along_the_worst_direction": {"median_speed_km_per_s": 1.7, "median_lifetime_ps": 4.3, "percent_of_heat_capacity_that_carries_half_the_heat": 0.72}, "frequency_below_which_heat_is_carried_cm-1": {"50%": 83, "90%": 268}, "percent_of_heat_by_frequency_cm-1": {"0 to 50": 28, "50 to 100": 33, "100 to 150": 13, "150 to 200": 7, "200 to 250": 7, "250 to 300": 6, "300 to 350": 1, "350 to 400": 0, "400 to 450": 3, "over 450": 3}, "percent_of_heat_by_branch": {"1": 11, "2": 15, "3": 17, "4": 18, "5": 5, "6": 1, "7 to 21": 33}, "modes_that_carry_the_most_heat": [{"branch": 4, "at": "q = (2/9, 1/9, 2/11)", "equivalent_wavevectors": 16, "frequency_cm-1": 84, "speed_km_per_s": 5.5, "lifetime_ps": 6.6, "percent_of_heat": 2.1}, {"branch": 3, "at": "q = (1/9, 0, 0)", "equivalent_wavevectors": 4, "frequency_cm-1": 22, "speed_km_per_s": 4.5, "lifetime_ps": 23, "percent_of_heat": 2.0}, {"branch": 3, "at": "q = (0, 0, 1/11)", "equivalent_wavevectors": 2, "frequency_cm-1": 29, "speed_km_per_s": 4.6, "lifetime_ps": 36, "percent_of_heat": 1.8}, {"branch": 2, "at": "q = (1/9, 0, 0)", "equivalent_wavevectors": 4, "frequency_cm-1": 13, "speed_km_per_s": 2.7, "lifetime_ps": 58, "percent_of_heat": 1.8}, {"branch": 2, "at": "q = (1/9, 0, 1/11)", "equivalent_wavevectors": 8, "frequency_cm-1": 22, "speed_km_per_s": 2.8, "lifetime_ps": 25, "percent_of_heat": 1.5}, {"branch": 1, "at": "q = (1/9, 0, 0)", "equivalent_wavevectors": 4, "frequency_cm-1": 11, "speed_km_per_s": 2.2, "lifetime_ps": 67, "percent_of_heat": 1.3}, {"branch": 1, "at": "q = (1/9, 0, 1/11)", "equivalent_wavevectors": 8, "frequency_cm-1": 18, "speed_km_per_s": 2.5, "lifetime_ps": 25, "percent_of_heat": 1.2}, {"branch": 3, "at": "q = (1/9, 1/9, 0)", "equivalent_wavevectors": 4, "frequency_cm-1": 29, "speed_km_per_s": 4.2, "lifetime_ps": 17, "percent_of_heat": 1.1}], "heat_capacity_weighted_anharmonic_linewidth_percent_of_frequency": 3.4, "cubic_forces_at_classical_thermal_displacements_percent_of_harmonic": 24, "four_phonon_percent_of_heat_carrying_phonons_scattering": 14, "tunnelling_percent_of_conductivity": 7}, "structure": {"cell": {"a": 7.747, "c": 5.883}, "sites": [["Ba", "2a", 0, 0, 0], ["Al", "4c", 0, 0.5, 0], ["S", "8j", 0.1565, 0.6565, 0.25]], "relaxed_in": "r²SCAN+rVV10", "starting_structure": "a calculated one from the Open Quantum Materials Database"}, "ground_state": {"method": "r²SCAN+rVV10", "program": "dft", "energy_above_hull_meV_per_atom": 13, "magnetic_order": "none"}, "notes_on_the_results": {"notes": ["The conductivity would be 17% higher without four-phonon scattering, and 1% lower in the relaxation-time approximation.", "Our own correction for the longest sound waves, which phono3py's mesh samples poorly, gives 6% of the conductivity.", "The grains' walls are taken to scatter every phonon. The conductivity in grains includes 0.17 W/(m K) of tunnelling, which was calculated again with the walls' scattering added to the modes' widths. The values by axis within one grain include tunnelling.", "Tunnelling isn't calculated again for the mean values without four-phonon scattering and with one isotope of each element, but is held at 0.17 W/(m K).", "By the fitted force constants, the lowest optical mode at Γ is 43 cm⁻¹, moving the atoms mostly along c, with 46% of its kinetic energy on Ba, 43% on S and 11% on Al; and the lowest mode of the waves that double the cell, at q = (1/2, 1/2, 0), is 53 cm⁻¹, moving the atoms mostly along c, with 96% of its kinetic energy on Ba. A mode can be low because its atoms are heavy, so these shares needn't show which atom is held most loosely.", "A separate calculation of its harmonic spectrum, by frozen waves, found no imaginary mode at its own wavevectors.", "The remaining notes are on the crystal's structure and ground state.", "The crystal lies 13 meV per atom above another structure of this formula, one from OQMD in space group Fddd."]}, "run_times": {"this_property": ["Drawing of randomly displaced supercells: 1 s on 4 vCPUs (AMD EPYC).", "r²SCAN+rVV10 single point, 108 runs: from 4 s (35 atoms, 2×2×2 k-mesh) to 19 s (35 atoms, 3×3×3 k-mesh) on 16 vCPUs, summing to 12 min.", "r²SCAN+rVV10 single point, 44 runs: from 11 s (21 atoms, 9 k-points) to 39 s (28 atoms, 9 k-points) on 4 vCPUs (Intel Xeon), summing to 15 min.", "r²SCAN DFPT permittivity and Born charges with their ground state (7 atoms, 45 k-points, further k-points of its own for the field's response): 15 s on 4 vCPUs (Intel Xeon).", "phono3py and FourPhonon, phonon Boltzmann transport with three-phonon scattering and randomly sampled four-phonon processes, after a fit of force constants to given forces (7 atoms, 1,782 three-phonon q-points): 3.0 min on 16 vCPUs (AMD EPYC).", "Together these used 5.1 vCPU-hours."]}}